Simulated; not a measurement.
{"formula": "AgCo(SeO4)2", "space_group": "C2/m", "property": "altermagnetism and spin splitting", "method": {"name": "r²SCAN+U (U = 2.3 eV on Co)", "program": "dft", "known_error": "Its classing of a given order agreed with a second analysis for all 137 antiferromagnets in our tests, so it is as sure as the calculated order and structure."}, "notes": ["The remaining notes are on the crystal's structure and ground state.", "r²SCAN+U can choose the wrong magnetic order, or give one to a crystal that really has none."], "caution": "The crystal's structure or ground state is in some doubt; see the notes after the results.", "structure": {"cell": {"a": 8.235, "b": 5.525, "c": 7.002, "beta": 92.13}, "sites": [["Ag", "2a", 0, 0, 0], ["Co", "2c", 0, 0, 0.5], ["Se", "4i", 0.3514, 0, 0.2698], ["O", "4i", 0.2392, 0, 0.4572], ["O", "4i", 0.2542, 0, 0.0595], ["O", "8j", 0.0306, 0.2556, 0.7232]], "relaxed_in": "r²SCAN+U (U = 2.3 eV on Co)", "starting_structure": "a calculated one, made by putting other elements into a structure from the Materials Project or the Crystallography Open Database and relaxing it with the learned potential PET-OMat"}, "values": {"is_altermagnet": false, "largest_spin_moment_within_a_sphere_μB": 2.62}, "ground_state": {"method": "r²SCAN+U", "program": "dft", "energy_above_hull_meV_per_atom": 4, "magnetic_order": "antiferromagnetic"}, "notes_on_the_results": {"notes": ["In the calculated order, spins are parallel out to 3.50 Å, and opposed in all of the Ag–Ag pairs at 4.96 Å and in all of the Co–Co pairs at 4.96 Å. The real crystal's pattern can be another.", "It isn't an altermagnet, since a translation takes one spin's atoms to the other's, which makes the two spins' bands the same at every k-point. None of the orders that were searched is one.", "The remaining notes are on the crystal's structure and ground state.", "The crystal has moments on Ag, which has no U, and in our tests on such compounds the gap in r²SCAN+U was typically a third of HSE06's."]}}